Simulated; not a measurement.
{"formula": "Ni12Ga3Si", "space_group": "P4/mmm", "property": "magnetocrystalline anisotropy and orbital moments", "method": {"name": "r²SCAN with spin–orbit coupling, in the projected form, by second variation, summed by tetrahedra, without the spins' canting", "program": "dft", "known_error": "On 20 ferromagnetic metals in our tests, given their measured structures and orders, it had the measured easy direction for 16 and the anisotropy constant within a factor of two for 10, but another order can reverse its sign. r²SCAN has no unique form for spins that can tilt. On 60 random magnets with small cells, in the DFT code but with smearing, older PAW data and coarser k-meshes, the spin–orbit part in its multicollinear form, which we trust less, differed from the projected form's by a median of 21%, and had the other sign for 6."}, "notes": ["The anisotropy is for 0 K, and includes the dipolar energy. We haven't tested the orbital moments against measurements.", "An element's sites are numbered as they come in the structure."], "caution": "Some of these results are doubtful; see the notes after them.", "values": {"anisotropy_constant_MJ_per_m3": 0.0095, "anisotropy_energy_meV_per_magnetic_atom": 0.0009, "easy_axis": "c", "direction_is_clear_of_the_k_point_error": false, "spin_magnetisation_T": 0.22, "orbital_moments_μB": {"spins along c": {"Ni1": 0.019, "Ni2": 0.01, "Ni3": 0.015, "Ni4": 0.023, "Ni5": 0.018}, "spins along a": {"Ni1": 0.022, "Ni2": 0.015, "Ni3": 0.023, "Ni4": 0.021, "Ni5": 0.014}}}, "structure": {"cell": {"a": 3.52, "c": 14.094}, "sites": [["Ni", "1a", 0, 0, 0], ["Ni", "1b", 0, 0, 0.5], ["Ni", "2g", 0, 0, 0.2534], ["Ni", "4i", 0, 0.5, 0.1263], ["Ni", "4i", 0, 0.5, 0.3804], ["Ga", "1c", 0.5, 0.5, 0], ["Ga", "2h", 0.5, 0.5, 0.252], ["Si", "1d", 0.5, 0.5, 0.5]], "relaxed_in": "r²SCAN", "starting_structure": "a calculated one from the Alexandria database"}, "ground_state": {"method": "r²SCAN", "program": "dft", "energy_above_hull_meV_per_atom": 1, "magnetic_order": "ferromagnetic"}, "notes_on_the_results": {"notes": ["Spin–orbit coupling is added to the collinear state by second variation. In r²SCAN the spin moments within atomic spheres are Ni1 0.39, Ni2 0.27, Ni3 0.34, Ni4 0.38, Ni5 0.28, Si −0.03 μB.", "The easy axis comes out as c. Spins at right angles to it, along a, cost 0.0009 meV per magnetic atom more, so K = 0.0095 MJ/m³, to within about 0.0242 from the k-points and how they are summed. K is too near its error, so which direction is easier isn't settled.", "In meV per magnetic atom, the energy along a less that along c is made of −0.0003 from spin–orbit coupling in second variation with smearing, +0.0012 from removing the smearing and +0.0000 from the dipolar fields between the atoms (without a sample's shape). Half the change in each element's spin–orbit energy is Ni −0.0006, Ga +0.0002, Si +0.0000. That splits what two elements cause together equally between them, and would add up to the first part if second order were exact. The shares leave out what removing the smearing adds, so they are at best a rough guide to which element causes the anisotropy.", "Orbital moments are means over a site's atoms, projected on orthogonalised (Löwdin) atomic orbitals, in second variation, and positive where parallel to the atom's spin.", "The anisotropy field 2|K|/M would be 0.109 T and the hardness 0.50, but no field, magnetic hardness or energy product is given as a value, since K's sign isn't settled.", "The dipolar part is summed over the spin density of the run without spin–orbit coupling. It leaves out each atom's field on itself, taking an atom to be all the points that lie nearest to it.", "In its projected form, r²SCAN sees the spin density only along the direction that is being tested, so a tilt of the spins away from that direction has no exchange field. Symmetry lets the spins cant when they lie along some of these directions. The projected form leaves out the energy of that canting, which can exceed the whole anisotropy, and reverse its sign.", "The finest k-mesh has 2,904 points. The directions' energies are summed on it by tetrahedra, which have no smearing but converge more slowly with the k-mesh. The density, the spin and orbital moments and the elements' shares have a Gaussian smearing of 0.1 eV. The PAW data and the cutoff, of 528 eV, are the defaults of the DFT code.", "The remaining notes are on the crystal's structure and ground state.", "DFT often gives a metal weak moments that the real one lacks, so this one's may not be real."]}, "run_times": {"this_property": ["r²SCAN single point (16 atoms, 363 k-points, spin-polarised): 22 s on 8 vCPUs (Intel Xeon).", "NumPy and SciPy, dipolar sum over the spin density: 5 s on 8 vCPUs (Intel Xeon).", "r²SCAN single point with force-theorem magnetic anisotropy, continued from the converged state (16 atoms, 363 k-points, 2,904-point k-mesh for the non-self-consistent bands, spin-polarised): 4.5 min on 8 vCPUs (Intel Xeon).", "Together these used 39 vCPU-minutes."]}}